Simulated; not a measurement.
{"property": "core-level binding energies and their shifts (XPS)", "surface": "amorphous SiO₂ with 4.1 OH per nm²", "species": "What this step leaves on the surface.", "step": "First ligand exchange, on amorphous SiO₂ with 4.1 OH per nm²: SiMe₃Cl binds at O–H and loses Cl as HCl", "equation": "O–H* + SiMe₃Cl → O–SiMe₃* + HCl", "notation": "A star marks what is bound to the surface. Me is methyl.", "molecules": ["SiMe₃Cl, chlorotrimethylsilane", "HCl, hydrogen chloride"], "structure_from": "r²SCAN+rVV10 in our DFT code relaxed it, after a search with a learned potential. In that functional the step's energy is -0.32 eV, where a negative one is downhill. That doesn't show that the step occurs, and the product may have lower forms.", "series": ["Core levels after a step on several surfaces: SiMe₃Cl binds at X–H and loses Cl as HCl, changing the surface", "Core levels after a step on amorphous SiO₂ with 4.1 OH per nm²: SiMe₃L binds at O–H and loses L as HL, changing the ligand L", "Core levels after a step on amorphous SiO₂ with 4.1 OH per nm²: a precursor of Si binds at O–H and loses Cl as HCl, changing the rest of the precursor", "Core levels after a step on amorphous SiO₂ with 4.1 OH per nm²: SiMe₃Cl binds at O–H and loses L as HL, changing which ligand L reacts"], "slab": "The slab was cut from a glass that the learned potential PET-MAD-S 1.6 quenched from the melt, and that r²SCAN+rVV10 relaxed to zero stress. Its lower part is held, and the cut bonds there are capped with H or OH. That potential chose which silanols to condense, and annealed the top, and r²SCAN+rVV10 then chose among several forms. Here its cell has 60 O, 30 Si, 20 H and 3 C in all, on 1.45 nm², which makes 0.69 of the added species per nm². This is one patch of 1.5 nm² of one glass, whose sites differ from each other and from other patches'. It has strained small rings, and hollows about 5 Å deep. The clean face is metastable, as a rearranged form of a slab of 101 atoms lies about 1.6 eV lower in r²SCAN+rVV10.", "definition": "A binding energy is the energy that takes one electron out of that atom's core shell, with the other electrons relaxed and the nuclei held, as in the main line of an X-ray photoelectron spectrum (XPS). It counts from the clean face's vacuum level, with the substrate's own lines held where they are on the clean face, as spectra are aligned in practice. A measured spectrum counts from the sample's Fermi level, and so lies several eV lower, so it's the distances between the lines here, the substrate's included, that compare with one. A shift is this line less the other, so that a positive one is a higher binding energy. Its initial-state part is the change in the depth of the shell's Kohn–Sham level without a hole, and its final-state part is the rest, which is negative where the hole is better screened. Satellites, multiplets and vibrations are left out.", "method": "Plane-wave PAW DFT in VASP 6.6.1, in r²SCAN, HSE06 and PBEsol, all on that one structure, with a cutoff of 450 eV, real-space projectors, Gaussian smearing of 0.05 eV, the Γ point, and the Coulomb kernel cut off across the vacuum. The PAW files are O, Si_GW, H and C. Each energy is the difference of two self-consistent total energies, with and without the hole (ΔSCF). The hole is spherical and has no spin, and the rest of the core is frozen. The runs have no spin. The electron leaves the slab. Our own classical correction turns the thin slab, with a hole in every cell, into a thick solid with one hole. It treats the hole as a charge in a layered dielectric (after Komsa and Pasquarello, Phys. Rev. Lett. 110, 095505, 2013), whose permittivity is the slab's own answer to a field in r²SCAN. With a hole the bands' fillings are held, with few or no empty bands, so VASP's warnings of too few bands and of their order are expected. The energy is minimised until a step gains under 3 meV, or for at most 16 steps (twice, if those still gain over 30), in PBEsol from the ground state's orbitals, and then in each other functional from the last one's. That aims at the state which grows out of the ground state, though where the hole pulls an empty level down, electrons can drift into it. Charges are Bader's, from critic2, and count the hole's own. They're only a rough guide to a shift, since a hole makes its atom's basin swell, and the border between two atoms of one element moves easily. So a species' gain of Bader electrons overstates what the hole draws from the slab, most of all where its atom is bonded to the surface. A bond here is a distance within about 0.4 Å of the sum of two covalent radii. For H that is 0.3 Å, so a line's fragment may be named without an H that bridges to the surface.", "scale": "The calculation gives only differences, so each functional is made to match one measured line of each element, which no shift depends on: Si 2p3/2 at 107.1 eV in SiH4 gas (our estimate from the 107.3 eV that Ozaki et al., 2016 give for Si 2p, which we take for the doublet's centre); C 1s at 290.84 eV in CH4 gas (as given by Wang and Chong, 2025); O 1s at 539.9 eV in H2O gas (as given by Ozaki et al., 2016).", "known_errors": "Our lab check was on OH, water and small molecules on oxides, half of them on TiO₂. r²SCAN missed 14 measured shifts between two lines of one element in one sample by 0.30 eV on average, or 11% of their mean size (HSE06 by 0.31 eV and PBEsol by 0.29 eV), and by 1.1 at most, and had the right sign in 14 of the 14 of 0.2 eV or more. It missed 4 distances between lines of unlike elements by 0.34 eV on average, or 0.16% (HSE06 by 0.26 eV and PBEsol by 0.53 eV), and by 0.5 at most. That met our own marks. It had no case like this one, with such a species on this sort of substrate, so these values' errors may be larger. On the molecules by which we chose the PAW files, r²SCAN's shifts differed on average from those of all-electron PySCF, whose whole core relaxes, by 0.18 eV for Si (7%; 6 molecules; 0.11 eV in the final-state part alone), 0.05 eV for C (1%; 10 molecules; 0.03 eV in the final-state part alone) and 0.03 eV for O (2%; 8 molecules; 0.05 eV in the final-state part alone). In tests on a few insulators and semiconductors, a line moved by 0.03 eV on average and 0.16 at most with the holes twice as far apart, at the same coverage (21 holes, in PBEsol); by 0.03 eV on average and 0.10 at most with a thicker slab (9 holes, in PBEsol); by 0.01 eV on average and 0.08 at most with a finer k-mesh (15 holes, in PBEsol); by 0.03 eV on average and 0.13 at most with a cutoff of 600 eV and exact projectors (9 holes, in r²SCAN). Between our thin slabs of one compound, the distance of the substrate's own lines from each other varies by up to about 0.4 eV (0.7 in SrTiO₃). No shift of a surface species from a free molecule was checked against measurements, and such a one also has the error of the face's vacuum level. The lines are for this coverage, and include the field of the species in the other cells. In three PBEsol tests outside metals, a quarter of the coverage moved a line by 0.14 to 0.37 eV, or 14 to 27% of the species' change to the vacuum level. A line also depends on its structure: bonds 0.02 Å shorter moved one molecule's Hf 4f by 0.22 eV.", "substrate": {"about": "Its own lines are of a hole on one atom near the clean slab's middle, which is only 5 Å under its outermost atoms, moved by their initial-state shifts to the mean of that element's atoms there.", "binding_energy_eV": {"Si 2p3/2": {"r²SCAN": 108.86, "HSE06": 108.91, "PBEsol": 108.59}, "O 1s": {"r²SCAN": 538.2, "HSE06": 538.17, "PBEsol": 538.16}}, "standard_deviation_of_those_atoms'_levels_in_r²SCAN_eV": {"Si": 0.18, "O": 0.16}, "electronic_permittivity_in_the_slab's_middle_in_r²SCAN": 2.3, "change_of_the_vacuum_level_from_the_clean_face's_in_r²SCAN_eV": -0.09}, "lines": [{"line": "Si 2p3/2", "atom": "Si1", "which_is": "Si in C3H9Si, bonded to 3 C, and to O of the surface", "atoms_like_it_with_itself": 1, "bond_lengths_ang": {"C": [1.85, 1.86, 1.87], "surface O": [1.65]}, "height_over_the_clean_face's_outermost_heavy_atom_ang": 0.6, "binding_energy_eV": {"r²SCAN": 106.6, "HSE06": 106.62, "PBEsol": 106.53}, "shifts": [{"from": "the substrate's own line", "eV": {"r²SCAN": -2.26, "HSE06": -2.29, "PBEsol": -2.06}, "initial-state_part_in_r²SCAN_eV": -2.09, "final-state_part_in_r²SCAN_eV": -0.17}, {"from": "free SiMe3Cl's Si bonded to 3 C and Cl", "eV": {"r²SCAN": -0.31, "HSE06": -0.33, "PBEsol": -0.37}, "initial-state_part_in_r²SCAN_eV": 0.17, "final-state_part_in_r²SCAN_eV": -0.48}], "in_r²SCAN": {"bader_charge_without_and_with_the_hole_e": [2.9, 2.16], "species'_gain_of_bader_electrons_with_the_hole": 0.19, "correction_for_the_hole's_images_already_included_eV": 2.42}}, {"line": "C 1s", "atom": "C2", "which_is": "C in C3H9Si, bonded to 3 H and Si", "atoms_like_it_with_itself": 3, "bond_lengths_ang": {"H": [1.09, 1.09, 1.09], "Si": [1.86]}, "height_over_the_clean_face's_outermost_heavy_atom_ang": 1.7, "binding_energy_eV": {"r²SCAN": 289.76, "HSE06": 289.79, "PBEsol": 289.78}, "shifts": [{"from": "free SiMe3Cl's C bonded to 3 H and Si", "eV": {"r²SCAN": -0.38, "HSE06": -0.37, "PBEsol": -0.42}, "initial-state_part_in_r²SCAN_eV": 0.2, "final-state_part_in_r²SCAN_eV": -0.58}], "in_r²SCAN": {"bader_charge_without_and_with_the_hole_e": [-0.62, -1.37], "species'_gain_of_bader_electrons_with_the_hole": 0.07, "range_of_the_like_atoms'_initial-state_shifts_from_this_one_eV": [-0.1, 0.29], "correction_for_the_hole's_images_already_included_eV": 2.53}}, {"line": "O 1s", "atom": "O3", "which_is": "surface O bonded to Si, and to Si of the species", "atoms_like_it_with_itself": 1, "bond_lengths_ang": {"Si": [1.59], "species Si": [1.65]}, "height_over_the_clean_face's_outermost_heavy_atom_ang": -0.4, "binding_energy_eV": {"r²SCAN": 537.59, "HSE06": 537.55, "PBEsol": 537.58}, "shifts": [{"from": "the substrate's own line", "eV": {"r²SCAN": -0.61, "HSE06": -0.62, "PBEsol": -0.58}, "initial-state_part_in_r²SCAN_eV": -0.62, "final-state_part_in_r²SCAN_eV": 0.01}], "in_r²SCAN": {"bader_charge_without_and_with_the_hole_e": [-1.63, -0.9], "correction_for_the_hole's_images_already_included_eV": 2.32}}], "agreement_of_the_functionals": {"shifts_whose_sign_they_agree_on": 4, "shifts_whose_sign_they_disagree_on": 0, "their_mean_span": "0.09 eV, or 10% of the shifts' mean size"}, "clean_face's_top_atoms'_binding_energies_in_r²SCAN_eV": ["O bonded to H and Si, 0.0 Å deep: 537.80", "O bonded to H and Si, 0.4 Å deep: 538.92", "Si bonded to 4 O, 1.7 Å deep: 108.88", "O bonded to 2 Si, 2.8 Å deep: 538.15"], "structure": {"about": "In Å, with z along the outward normal. The atoms with lines are numbered, and the rest of the species and the slab's nearest atoms follow.", "cell_ang": [[12.048, 0.0, 0.0], [-0.184, 12.041, 0.0], [0.0, 0.0, 23.0]], "atoms": ["Si1 0.00 0.00 0.00", "C2 -1.14 0.92 1.15", "O3 -0.94 -0.94 -0.98", "C 1.16 -1.13 0.91", "H 1.83 -0.56 1.56", "H 0.61 -1.83 1.53", "H 1.77 -1.70 0.21", "H -0.61 1.67 1.74", "H -1.94 1.42 0.61", "H -1.61 0.23 1.85", "C 0.96 1.17 -1.10", "H 1.74 0.64 -1.65", "H 0.32 1.63 -1.86", "H 1.47 1.95 -0.53", "Si -1.88 -1.03 -2.26", "H -0.37 3.11 -0.71", "H -2.95 3.31 -0.77", "O -1.67 -2.54 -2.90", "O -1.48 0.12 -3.33", "O -3.43 -0.77 -1.91", "O -1.11 3.71 -0.83", "O 1.54 2.89 -4.09", "O 1.79 0.23 -4.51", "H -4.63 2.02 -0.68", "O -4.83 1.08 -0.55", "O -3.85 3.46 -1.10", "O -0.48 4.44 -3.35", "O 2.31 -4.21 -1.85", "Si 1.14 1.63 -5.06", "O -0.47 1.59 -5.17", "O 2.80 -2.09 -3.46", "Si 1.85 -1.40 -4.59", "Si -1.01 4.95 -1.88", "Si 1.03 4.44 -3.97"]}, "run_times": ["the ground state of a slab in VASP, in PBEsol and then r²SCAN and then HSE06, with its answer to a field (113 atoms): 897 s on 16 vCPUs (AMD EPYC).", "a core hole of a slab in VASP, in PBEsol and then r²SCAN and then HSE06, 3 runs (113 atoms): 434 to 823 s each on 16 vCPUs (AMD EPYC, Intel Xeon)."]}